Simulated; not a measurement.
{"formula": "V2N", "space_group": "Pbcn", "property": "electric field gradients and quadrupole couplings", "method": {"name": "r²SCAN", "program": "dft", "known_error": "In our tests on 74 crystals, 83 quadrupole couplings of various elements lay typically 10% from the measured ones, and within 25% four times in five, though small ones can be far off."}, "notes": ["The gradients are for atoms at rest. Vzz is the tensor's principal value of largest size. A coupling is the size of eQVzz/h, for the isotope's tabulated quadrupole moment Q (Stone, IAEA, INDC(NDS)-0833, 2021)."], "caution": "Some of these results are doubtful; see the notes after them.", "structure": {"cell": {"a": 4.489, "b": 5.681, "c": 4.855}, "sites": [["V", "8d", 0.2441, 0.1212, 0.0811], ["N", "4c", 0, 0.3753, 0.25]], "relaxed_in": "r²SCAN", "starting_structure": "a calculated one from the Alexandria database"}, "values": {"sites": {"V": {"Vzz_1e21_V_per_m2": -2.79, "asymmetry": 0.36, "Vzz_axis": "at 40° to its shortest bond (to N)", "isotope": "51V", "quadrupole_coupling_size_MHz": 3.51, "highest_NQR_line_MHz": 0.741}, "N": {"Vzz_1e21_V_per_m2": -0.19, "asymmetry": 0.62, "isotope": "14N", "quadrupole_coupling_size_MHz": 0.096, "highest_NQR_line_MHz": 0.087}}}, "ground_state": {"method": "r²SCAN", "program": "dft", "energy_above_hull_meV_per_atom": 0, "magnetic_order": "none"}, "notes_on_the_results": {"notes": ["By Löwdin's projections, V's d orbitals hold 3.91 electrons, and dxy + dx²−y² − (dxz + dyz)/2 − dz² is +0.13, with z along the axis of Vzz. These counts move charge from anions to cations, so they compare only between sites with like neighbours, and to about 0.03 electron. A positive imbalance makes Vzz more positive, but uneven p orbitals, which aren't counted, often outweigh it.", "At N, a coarser mesh of k-points may change the gradient by up to a quarter, or by 0.04 × 10²¹ V/m² where it is small."]}, "run_times": {"this_property": ["r²SCAN single point with electric field gradients (12 atoms, 1,440 k-points): 12 s on 16 vCPUs (AMD EPYC).", "r²SCAN single point with electric field gradients (12 atoms, 672 k-points): 22 s on 4 vCPUs (AMD EPYC).", "r²SCAN single point (12 atoms, 672 k-points): 28 s on 4 vCPUs (AMD EPYC).", "Together these used 6.5 vCPU-minutes."]}}